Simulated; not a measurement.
{"formula": "Rb2RuCl5", "space_group": "P4/mmm", "property": "magnetic ground state among collinear orders", "method": {"name": "r²SCAN+rVV10", "program": "dft", "known_error": "On oxides and halides that come out as metals without a U in our tests, it told rightly whether a magnet has a net moment or is an antiferromagnet in 25 of 44, and gave moments to 32 of 38 that have no magnetic order. Its competing phases and elements may have used any of our builds. Put on one zero, their energies agreed within 0.13 meV per atom in nine of ten, but about one magnetic run in fifty ended in another state."}, "notes": ["The moments are spins alone, and a site's is that within a sphere whose radius is about 0.4 of its atom's shortest bond. That holds only a third to three quarters of a 4d or 5d ion's spin.", "Without a U, r²SCAN+rVV10 can turn an insulating oxide or halide with moments into a metal.", "r²SCAN+rVV10 can give a metal moments that are too large, or that the real one lacks, and can choose the wrong order."], "caution": "Some of these results are doubtful; see the notes after them.", "structure": {"cell": {"a": 6.928, "c": 4.818}, "sites": [["Rb", "2e", 0, 0.5, 0.5], ["Ru", "1a", 0, 0, 0], ["Cl", "1b", 0, 0, 0.5], ["Cl", "4j", 0.2412, 0.2412, 0]], "relaxed_in": "r²SCAN+rVV10", "starting_structure": "a calculated one from the Open Quantum Materials Database"}, "values": {"magnetic_order": "antiferromagnetic", "kind_of_order_is_decided_in_this_method": true, "net_moment_μB_per_formula_unit": 0.0, "site_moments_μB": {"Ru": [1.18, -1.18]}, "list_of_orders": [{"order": "the ground state's order (spins opposed in none of the Ru–Ru pairs at 4.82 Å and all at 6.93 Å)", "energy_meV_per_magnetic_atom": -5.1}, {"order": "spins opposed in none of the Ru–Ru pairs at 4.82 Å and half at 6.93 Å (0.9 μB on Ru)", "energy_meV_per_magnetic_atom": -2.6}, {"order": "parallel spins", "energy_meV_per_magnetic_atom": 0}, {"order": "spins opposed in all of the Ru–Ru pairs at 4.82 Å and all at 6.93 Å (0.7 μB on Ru)", "energy_meV_per_magnetic_atom": 16.1}]}, "ground_state": {"method": "r²SCAN+rVV10", "program": "dft", "energy_above_hull_meV_per_atom": 56}, "notes_on_the_results": {"notes": ["By their coarse meshes of k-points, the list's energies can be several meV off.", "Spins are parallel out to 4.82 Å, and opposed in all of the Ru–Ru pairs at 6.93 Å and in all at 8.44 Å. The spins form alternating (110) layers, 4.9 Å apart. The pairs that Cl bridges at over 140° are Ru–Cl–Ru at 4.82 Å (180°), all parallel.", "This is the lowest state found from ten collinear starts. The list's distances and energies, per Ru, are from rougher runs with fewer k-points, on the structure relaxed from parallel spins. With the full k-points, and relaxed only where that promised a gain, this state lies 4.7 meV per Ru below parallel spins. Relaxing this order promised next to no gain, so its structure is the one to which the parallel start relaxed. The list leaves out further states, from +19.2 up.", "The ground state leaves out spin–orbit coupling, which is strong on Ru, and can change or remove the moments, and with them the order and any gap."]}}